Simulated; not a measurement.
{"formula": "Sr3Ce2ZrN6", "space_group": "C2/m", "property": "spin–orbit splittings at the band edges", "method": {"name": "r²SCAN with spin–orbit coupling", "program": "dft", "known_error": "In our tests on 11 semiconductors with no atom heavier than tellurium, r²SCAN's split-off energies were typically 5% under the measured ones (in Carrier and Wei, arXiv:cond-mat/0403409), while its gaps are usually too narrow, and its spin splittings have had only one test against measurement (Sakano et al., arXiv:1205.3005)."}, "notes": ["The bands, and so the gap, were made self-consistent with spin–orbit coupling, with no atom moved.", "The crystal has an inversion, which with time reversal keeps every level twofold, so no band's spins are split.", "Coordinates of k are in the reciprocal axes of the conventional cell.", "The remaining notes are on the crystal's structure and ground state.", "The gap in r²SCAN is typically 20 to 30% too narrow, by our tests."], "values": {"r²SCAN_gap_without_the_coupling_eV": 1.29, "r²SCAN_gap_with_the_coupling_eV": 1.24, "valence_top_at": "zone-boundary point k = (0, 1, 0)", "conduction_bottom_at": "zone-boundary point k = (0, 1, 0)", "valence_spin_splitting_meV": 0, "valence_spin_splitting_coefficient_α_eV_Å": 0, "conduction_spin_splitting_meV": 0, "conduction_spin_splitting_coefficient_α_eV_Å": 0}, "structure": {"cell": {"a": 6.145, "b": 10.646, "c": 6.297, "beta": 108.96}, "sites": [["Sr", "2a", 0, 0, 0], ["Sr", "4g", 0, 0.3362, 0], ["Ce", "4h", 0, 0.1669, 0.5], ["Zr", "2d", 0, 0.5, 0.5], ["N", "4i", 0.249, 0, 0.7042], ["N", "8j", 0.2277, 0.3405, 0.7048]], "relaxed_in": "r²SCAN", "starting_structure": "a calculated one from the Alexandria database"}, "ground_state": {"method": "r²SCAN", "program": "dft", "energy_above_hull_meV_per_atom": 9, "magnetic_order": "none"}, "notes_on_the_results": {"notes": ["Without the coupling, the valence edge at the zone-boundary point k = (0, 1, 0) has three levels within 250 meV. With it, the second pair of levels there lies 171 meV lower than the first, and the third 348 meV lower. The closest fit to one threefold level has a split-off energy of 194 meV. That doesn't count as a value, since without the coupling another level lies only 213 meV beyond them, and may be among those pairs.", "Without the coupling, the conduction edge isn't a threefold level that lies clear of the other bands, so it gets no split-off energy."]}, "run_times": {"this_property": ["r²SCAN+SOC single point with band energies (12 atoms, 60 k-points, with a search for the band edges over many further k-points): 19 s on 16 vCPUs (Intel Xeon)."]}}